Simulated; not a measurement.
{"formula": "Co2(AsO4)Cl", "space_group": "P2_1/m", "property": "phonon spectrum", "method": {"name": "harmonic phonons by finite displacements in r²SCAN+U", "program": "The DFT code for the forces and phonopy 4.13 for the interpolation, with our own scripts for the force constants and sums", "known_error": "In our tests of r²SCAN on magnetic insulators, mostly with a U, the highest optical frequency at Γ, without any longitudinal shift, was typically 1% from the measured one and at worst 35% (17 crystals), and the entropy, which lacks the spins' part, up to 22% too low (4)."}, "notes": ["The force constants are from frozen waves at 8 distinct wavevectors, on a superlattice that is at least 9 Å across.", "The LO–TO splitting is from Born charges and ε∞ found by perturbation theory with PBEsol+U, on the crystal as relaxed in PBEsol+U, with a U of 3.32 eV on Co, so the longitudinal modes and the highest frequency are less sure than the rest.", "The optical frequencies at Γ are without the shift of the longitudinal modes.", "On a superlattice under 10 Å across the displacements may be off by 5% or more, since it has few of the long waves on which they rest.", "The sums over the modes are given whether or not the crystal survives to each temperature, and leave out anharmonicity, thermal expansion and the spins' part.", "An instability between the calculated wavevectors could be missed, as could a weak one to a uniform strain.", "The Debye temperature is that of a Debye spectrum with the same mean frequency, and can lie far from the usual one, which rests on the sound waves.", "The dispersion's lines are in the reciprocal axes of the conventional cell, and run from Γ up to the wave that doubles the primitive cell. A point with * is interpolated, which is least sure for the lowest branches, and can make a real mode imaginary. At ζ = 0 the longitudinal modes have their shift for that direction. On a superlattice under 10 Å across, a low mode with * can be off by half or more, as one was in our test of HfVGe.", "Wavevectors q are in the reciprocal axes of the conventional cell.", "The remaining notes are on the crystal's structure and ground state.", "In our tests on oxides, the gap in r²SCAN with a U missed measured ones by 0.5 eV on average, and was about as often too wide as too narrow.", "r²SCAN+U can choose the wrong magnetic order, or give one to a crystal that really has none."], "values": {"has_imaginary_modes": false, "highest_frequency_cm-1": 979, "optical_frequencies_at_gamma_cm-1": [102, 117, 118, 125, 129, 129, 145, 151, 155, 166, 171, 174, 183, 191, 198, 217, 223, 223, 239, 242, 244, 258, 278, 284, 290, 297, 309, 360, 371, 404, 412, 416, 422, 465, 467, 486, 486, 702, 721, 784, 793, 815, 827, 920, 933], "highest_longitudinal_frequency_at_gamma_cm-1": 976, "frequencies_at_zone_boundary_cm-1": {"q = (0, 0, 1/2)": [42, 51, 97, 99, 102, 105, 127, 130, 135, 135, 149, 161, 166, 169, 174, 188, 197, 206, 206, 224, 226, 241, 245, 253, 260, 273, 277, 293, 301, 306, 374, 390, 404, 411, 419, 421, 465, 469, 481, 508, 703, 750, 787, 790, 818, 824, 926, 979], "q = (0, 1/2, 0)": [64, 64, 79, 79, 114, 114, 138, 138, 141, 141, 163, 163, 175, 175, 188, 188, 189, 189, 226, 226, 235, 235, 243, 243, 251, 251, 272, 272, 300, 300, 366, 366, 414, 414, 424, 424, 471, 471, 507, 507, 708, 708, 809, 809, 839, 839, 927, 927], "q = (1/2, 0, 1/2)": [67, 90, 98, 105, 113, 130, 132, 139, 140, 144, 148, 160, 161, 165, 181, 181, 181, 194, 201, 211, 234, 241, 242, 252, 260, 278, 292, 300, 301, 314, 338, 384, 399, 408, 415, 421, 455, 475, 492, 522, 707, 745, 783, 792, 822, 834, 918, 937], "q = (0, 1/2, 1/2)": [74, 74, 91, 91, 113, 113, 123, 123, 155, 155, 157, 157, 178, 178, 186, 186, 202, 202, 219, 219, 228, 228, 247, 247, 251, 251, 270, 270, 299, 299, 363, 363, 415, 415, 432, 432, 465, 465, 507, 507, 709, 709, 810, 810, 825, 825, 945, 945], "q = (1/2, 0, 0)": [88, 88, 89, 95, 102, 121, 122, 136, 146, 148, 151, 151, 167, 169, 179, 180, 195, 199, 202, 210, 228, 237, 247, 258, 272, 278, 286, 286, 295, 317, 340, 376, 388, 398, 431, 431, 453, 475, 503, 514, 711, 736, 785, 790, 817, 841, 918, 932], "q = (1/2, 1/2, 1/2)": [89, 89, 112, 112, 120, 120, 128, 128, 149, 149, 160, 160, 166, 166, 179, 179, 192, 192, 216, 216, 234, 234, 248, 248, 256, 256, 278, 278, 305, 305, 365, 365, 402, 402, 419, 419, 469, 469, 511, 511, 717, 717, 808, 808, 818, 818, 927, 927], "q = (1/2, 1/2, 0)": [90, 90, 113, 113, 116, 116, 124, 124, 152, 152, 158, 158, 169, 169, 193, 193, 199, 199, 209, 209, 234, 234, 237, 237, 264, 264, 269, 269, 303, 303, 364, 364, 394, 394, 426, 426, 474, 474, 510, 510, 720, 720, 800, 800, 824, 824, 924, 924]}, "dispersion_cm-1": {"(ζ, 0, 0)": {"ζ = 0": [0, 0, 0, 102, 117, 118, 125, 129, 129, 145, 151, 155, 166, 172, 174, 184, 191, 198, 217, 223, 223, 239, 244, 259, 272, 278, 284, 297, 304, 309, 360, 371, 403, 414, 416, 422, 465, 467, 486, 517, 702, 735, 784, 793, 815, 844, 920, 939], "ζ = 1/4*": [46, 52, 84, 98, 116, 116, 125, 132, 139, 147, 149, 155, 160, 167, 182, 188, 193, 194, 198, 218, 234, 237, 242, 262, 268, 276, 289, 292, 297, 313, 350, 380, 386, 406, 426, 428, 460, 471, 494, 516, 706, 735, 785, 791, 816, 843, 919, 936], "ζ = 1/2": [88, 88, 89, 95, 102, 121, 122, 136, 146, 148, 151, 151, 167, 169, 179, 180, 195, 199, 202, 210, 228, 237, 247, 258, 272, 278, 286, 286, 295, 317, 340, 376, 388, 398, 431, 431, 453, 475, 503, 514, 711, 736, 785, 790, 817, 841, 918, 932]}, "(0, ζ, 0)": {"ζ = 0": [0, 0, 0, 102, 117, 118, 125, 129, 129, 147, 151, 158, 166, 171, 174, 183, 198, 209, 217, 223, 224, 241, 242, 244, 259, 278, 284, 290, 309, 316, 360, 371, 404, 412, 416, 422, 465, 486, 486, 508, 702, 721, 793, 815, 827, 845, 920, 933], "ζ = 1/4*": [30, 40, 74, 94, 107, 122, 124, 128, 143, 148, 155, 167, 168, 172, 177, 180, 192, 200, 217, 228, 230, 235, 241, 247, 263, 268, 277, 281, 300, 307, 364, 368, 410, 412, 420, 423, 462, 483, 496, 509, 703, 716, 799, 814, 831, 844, 922, 932], "ζ = 1/2": [64, 64, 79, 79, 114, 114, 138, 138, 141, 141, 163, 163, 175, 175, 188, 188, 189, 189, 226, 226, 235, 235, 243, 243, 251, 251, 272, 272, 300, 300, 366, 366, 414, 414, 424, 424, 471, 471, 507, 507, 708, 708, 809, 809, 839, 839, 927, 927]}, "(0, 0, ζ)": {"ζ = 0": [0, 0, 0, 102, 117, 118, 125, 129, 130, 145, 151, 155, 166, 171, 174, 184, 191, 198, 217, 223, 228, 239, 243, 248, 259, 281, 284, 297, 309, 314, 371, 373, 403, 416, 418, 422, 465, 467, 486, 503, 702, 747, 784, 793, 815, 827, 920, 975], "ζ = 1/4*": [28, 33, 64, 105, 108, 111, 120, 130, 134, 143, 155, 160, 165, 166, 174, 190, 190, 203, 211, 226, 227, 240, 240, 249, 261, 276, 290, 298, 299, 308, 373, 381, 404, 414, 419, 422, 465, 468, 483, 506, 702, 748, 785, 792, 816, 826, 923, 977], "ζ = 1/2": [42, 51, 97, 99, 102, 105, 127, 130, 135, 135, 149, 161, 166, 169, 174, 188, 197, 206, 206, 224, 226, 241, 245, 253, 260, 273, 277, 293, 301, 306, 374, 390, 404, 411, 419, 421, 465, 469, 481, 508, 703, 750, 787, 790, 818, 824, 926, 979]}}, "density_of_states": {"bin_width_cm-1": 50, "percent_of_modes": [1, 6, 14, 17, 11, 11, 4, 5, 7, 5, 3, 0, 0, 0, 4, 2, 6, 0, 4, 0]}, "mean_frequency_cm-1": 343, "mean_frequency_by_element_cm-1": {"Co": 194, "As": 332, "O": 459, "Cl": 193}, "debye_temperature_of_the_mean_frequency_K": 659, "widest_gap_cm-1": 172, "branch_groups": [{"branches": 30, "range_cm-1": [0, 317], "kinetic_energy_percent": {"Co": 38, "O": 30, "Cl": 20, "As": 13}}, {"branches": 6, "range_cm-1": [338, 434], "kinetic_energy_percent": {"O": 80, "As": 12}}, {"branches": 4, "range_cm-1": [453, 530], "kinetic_energy_percent": {"O": 85, "As": 10}}, {"branches": 2, "range_cm-1": [702, 762], "kinetic_energy_percent": {"O": 85, "As": 15}}, {"branches": 4, "range_cm-1": [783, 845], "kinetic_energy_percent": {"O": 88, "As": 11}}, {"branches": 2, "range_cm-1": [917, 979], "kinetic_energy_percent": {"O": 86, "As": 13}}], "zero_point_energy_meV_per_atom": 63.9, "vibrational_free_energy_meV_per_atom": {"50 K": 64, "100 K": 62, "200 K": 51, "298 K": 33, "600 K": -61, "1000 K": -240}, "vibrational_entropy_J_per_K_mol_atoms": {"50 K": 1.4, "100 K": 5.7, "200 K": 14.6, "298 K": 21.7, "600 K": 36.8, "1000 K": 48.9}, "isochoric_heat_capacity_J_per_K_mol_atoms": {"50 K": 3.4, "100 K": 9.4, "200 K": 16.2, "298 K": 19.4, "600 K": 23.1, "1000 K": 24.2}, "isochoric_specific_heat_at_298_K_J_per_g_K": 0.532, "mean_on_site_force_constant_N_per_m": {"Co": 160, "As": 760, "O": 262, "Cl": 87}, "rms_displacement_along_one_axis_at_298_K_Å": {"Co": 0.086, "As": 0.072, "O": 0.099, "Cl": 0.098}, "rms_displacement_along_one_axis_at_0_K_Å": {"Co": 0.043, "As": 0.035, "O": 0.06, "Cl": 0.053}, "rms_displacement_by_axis_at_298_K_Å": {"Co": {"a": 0.084, "b": 0.078, "c": 0.095}, "As": {"a": 0.074, "b": 0.069, "c": 0.072}, "O": {"a": 0.098, "b": 0.101, "c": 0.099}, "Cl": {"a": 0.081, "b": 0.104, "c": 0.105}}}, "structure": {"cell": {"a": 4.979, "b": 6.672, "c": 6.791, "beta": 90.77}, "sites": [["Co", "2a", 0, 0, 0], ["Co", "2e", 0.3485, 0.25, 0.2649], ["As", "2e", 0.4928, 0.25, 0.7622], ["O", "2e", 0.2451, 0.25, 0.9396], ["O", "2e", 0.33, 0.25, 0.5494], ["O", "4f", 0.3079, 0.5468, 0.1989], ["Cl", "2e", 0.8352, 0.25, 0.2424]], "relaxed_in": "r²SCAN+U (U = 2.3 eV on Co)", "starting_structure": "a measured one from the Crystallography Open Database"}, "ground_state": {"method": "r²SCAN+U", "program": "dft", "energy_above_hull_meV_per_atom": 0, "magnetic_order": "antiferromagnetic"}, "notes_on_the_results": {"notes": ["The zone's boundary is listed only where a wave doubles the cell. The softest mode there has 43% of its kinetic energy on Co, 24% on As, 19% on O and 15% on Cl, and moves the atoms mostly along b.", "The forces are those of its calculated antiferromagnetic order at 0 K."]}, "run_times": {"this_property": ["r²SCAN+U single point, 129 runs (spin-polarised): from 51 s (32 atoms, 32 k-points) to 4.2 min (64 atoms, 16 k-points) on 16 vCPUs, summing to 4.0 h.", "PBEsol+U single point, 2 runs (32 atoms, 24 k-points, spin-polarised): 33 to 50 s each on 4 vCPUs (AMD EPYC).", "PBEsol+U single point (32 atoms, 90 k-points, spin-polarised): 23 s on 16 vCPUs (AMD EPYC).", "PBEsol+U search for the lowest filling of the orbitals (32 atoms, 8 k-points, spin-polarised, light settings): 2.9 min on 4 vCPUs (AMD EPYC).", "PBEsol+U relaxation (32 atoms, 24 k-points, spin-polarised, 6 steps): 23 s on 16 vCPUs (AMD EPYC).", "PBEsol+U single point with band energies, 3 runs (32 atoms, 90 k-points, spin-polarised): from 23 s (bands at 9 k-points) to 54 s (bands at 76 k-points) on 16 vCPUs (AMD EPYC), summing to 1.8 min.", "PBEsol+U DFPT permittivity and Born charges with their ground state (32 atoms, 36 k-points, 96-point k-mesh for the field's response in a reduced basis, spin-polarised): 11 min on 16 vCPUs (AMD EPYC).", "phonopy, phonon spectrum and thermal properties from given force constants (16 atoms): 5 s on 4 vCPUs (AMD EPYC).", "phonopy, phonon density of states from given force constants (16 atoms): 3 s on 4 vCPUs (AMD EPYC).", "phonopy, phonon dispersion from given force constants (16 atoms): 2 s on 4 vCPUs (AMD EPYC).", "Together these used 67 vCPU-hours."]}}